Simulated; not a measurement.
{"material": "amorphous SiO₂/largely crystalline HfO₂ with an oxide layer of 50% Ca and 50% Sn", "family": "dipole layers between amorphous silica and largely crystalline hafnia", "design": {"dopant": "Sn", "codopant": "Ca", "share": 50}, "added_cations_1e14_per_cm2": {"Ca": 3.63, "Sn": 3.63}, "method": "Learned potentials made this structure. NEP89 quenched the two films, and PET-MAD relaxed them, and then, with every mass set to 25 u, melted the middle of the stack at 5000 K, held it at 3200 K for 4.5 ps, cooled it to 1400 K in 9 ps and then to 100 K, and relaxed it. r²SCAN at 500 eV (PAW, Γ point, dipole correction) then relaxed it for up to 12 steps, towards 0.12 eV/Å. Atoms tagged 0 stayed where the potentials put them, and those tagged 2 moved as one body. The undoped stacks' and crystalline oxides' values were calculated beforehand in the DFT code, with the same PAW files. A threshold shift is the vacuum step of a blank, which is the same stack with a layer of HfO₂, less this stack's.", "check_against_measurements": "This method missed its check: for six elements, differences between mean shifts were 0.32 V off, where 0.25 was allowed and predicting no change gives 0.44. That supports a large change's direction, and not its size. The other quantities are unchecked. No measured shift was compared for Ca. No measured shift was compared for Sn.", "limits": "There is no silicon channel, gate metal or fixed charge, and the layer was put at the interface by hand. The potentials have no explicit long-range electrostatics. PET-MAD's energies favour large dipoles more than r²SCAN's do, so it probably exaggerates differences between layers. The slab's free faces can set its gap. The melt's height is fixed by an assumed volume for each oxide, which the added thickness mostly repeats.", "note": "This is one small glass. Its step scatters from glass to glass by 0.6 to 1.2 V, depending on the layer, so only the mean of many is a prediction. A state's shares are as the DFT code divides it among the atoms, and another division would give other shares.", "zero_of_the_shifts": "The blank only adds HfO₂ to HfO₂, which should shift nothing, yet its vacuum step lies 0.26 ± 0.05 V from that of the stack with no layer, for an unknown cause. So the zero of these shifts is unsure by about that much, and those from the blank were mostly more negative than the measured ones.", "threshold_shift_of_all_cells_V": {"mean": -0.522, "standard_error": 0.074, "cells": 123, "mean_from_the_stack_with_no_layer": -0.273}, "r2SCAN": {"vacuum_step_hafnia_less_silica_eV": -0.949, "slab_gap_eV": 3.075, "highest_filled_state_shares": {"O": 0.95, "Si": 0.0, "Hf": 0.01, "Sn": 0.01, "Ca": 0.03}, "lowest_empty_state_shares": {"O": 0.58, "Si": 0.03, "Hf": 0.03, "Sn": 0.33, "Ca": 0.03}, "threshold_shift_V": 0.402, "largest_force_left_eV_per_angstrom": 0.244, "dopants": {"Ca": {"effective_coordination_number": 4.95, "oxygen_bond_angstrom": 2.371, "share_of_its_oxygens_on_Si": 0.24, "share_of_its_oxygens_on_Hf": 0.59}, "Sn": {"effective_coordination_number": 4.87, "oxygen_bond_angstrom": 2.028, "share_of_its_oxygens_on_Si": 0.44, "share_of_its_oxygens_on_Hf": 0.44}}, "Si_O_Si_bridges": 43, "oxygens_on_one_Si": 10, "O_O_bonds": 0}, "structure_from_the_learned_potentials": {"cell_angstrom": [10.5, 10.5, 29.0], "elements": "O O Si Si O O O O O Si O O O Si Si Si O O Si O Si O O Si O Si O Si O O O O O O O Si Si O Si O Si Si Si O O O Si Si O Si O O O O Si O O Si O O O O O O Si O O O O O Si O Hf O O O O Hf Hf Hf O O O O O Hf O Hf O Hf O O O O Hf Hf O O Hf O O O Hf Hf Hf O O O O Hf O O Hf O O Hf Hf O O O O O O O O Hf O Hf O O O O Hf O O O Hf Hf O Hf O O Hf O O Sn O Ca O Sn O Ca O O Sn Sn O O Ca O O O O Ca", "tags": "01011100010100111110101100111011011000000010000101000001101110110101001122121222111121212111222212121112122211222112112212211112111212212221121211111111111111111111", "positions_angstrom": [[4.548, 9.423, 6.381], [9.876, 3.567, 9.382], [1.286, 8.733, 8.99], [0.38, 2.391, 9.913], [3.196, 1.426, 13.931], [3.992, 10.373, 9.737], [8.358, 1.677, 8.551], [8.595, 7.397, 7.845], [8.01, 4.345, 7.657], [4.122, 6.36, 10.382], [7.079, 8.586, 5.892], [10.008, 1.407, 10.846], [4.397, 6.359, 8.768], [4.321, 5.8, 7.272], [3.311, 9.434, 10.845], [0.037, 2.065, 16.219], [8.873, 8.689, 10.095], [9.582, 7.483, 12.306], [9.29, 5.962, 11.734], [0.946, 1.65, 8.533], [9.352, 7.366, 9.259], [2.76, 8.645, 8.303], [6.012, 1.446, 9.8], [4.268, 1.135, 12.767], [8.089, 6.135, 5.665], [7.242, 4.876, 6.312], [3.805, 10.04, 12.308], [4.383, 1.442, 9.787], [2.784, 0.202, 16.272], [6.336, 0.711, 5.409], [3.789, 7.878, 10.964], [2.78, 5.503, 10.772], [6.229, 2.314, 7.449], [7.042, 7.978, 11.974], [2.35, 4.379, 13.059], [0.662, 1.818, 6.923], [0.393, 9.435, 6.316], [3.767, 2.085, 8.383], [6.037, 2.273, 5.851], [2.039, 2.406, 6.347], [8.977, 3.139, 8.12], [6.831, 1.205, 8.449], [9.643, 0.917, 12.361], [0.237, 0.528, 6.017], [6.647, 10.227, 7.828], [4.456, 2.57, 5.71], [3.451, 2.866, 6.966], [8.529, 8.596, 11.694], [1.895, 8.942, 5.874], [1.708, 4.547, 11.602], [9.952, 2.892, 6.838], [6.951, 3.549, 5.34], [3.434, 4.455, 7.248], [9.718, 8.455, 5.722], [8.378, 7.651, 6.257], [4.071, 1.937, 11.326], [1.543, 3.173, 10.729], [3.227, 8.516, 6.729], [8.733, 10.046, 12.33], [0.174, 5.131, 11.845], [3.745, 5.49, 18.0], [3.613, 6.975, 6.401], [5.67, 1.431, 13.576], [5.486, 5.946, 11.164], [6.135, 9.835, 6.331], [8.902, 6.094, 10.15], [0.512, 7.299, 9.167], [8.689, 1.984, 13.15], [0.296, 9.447, 7.929], [5.799, 5.492, 6.706], [6.457, 6.479, 12.411], [1.702, 9.375, 10.448], [1.472, 0.087, 22.131], [5.306, 8.841, 21.651], [8.938, 4.95, 17.787], [0.103, 0.09, 23.604], [9.194, 7.0, 19.458], [9.308, 1.836, 23.231], [1.471, 7.087, 22.13], [9.308, 8.835, 23.233], [1.204, 5.37, 18.01], [3.294, 1.782, 18.229], [3.932, 10.462, 19.735], [6.409, 8.716, 17.943], [5.352, 7.09, 23.61], [7.698, 7.1, 18.056], [8.163, 0.086, 23.659], [5.094, 5.4, 19.565], [2.583, 1.837, 21.847], [10.312, 5.222, 19.491], [3.91, 7.085, 19.938], [6.42, 3.641, 20.057], [0.104, 7.089, 23.604], [8.163, 3.587, 23.658], [4.056, 8.835, 23.235], [6.72, 7.087, 22.136], [8.613, 1.802, 18.169], [0.056, 5.342, 21.646], [2.524, 10.324, 18.203], [7.831, 1.837, 21.847], [1.116, 8.639, 17.904], [9.136, 10.492, 19.677], [7.56, 3.507, 18.443], [1.471, 3.587, 22.13], [5.11, 8.781, 19.525], [8.163, 7.086, 23.66], [5.352, 0.088, 23.608], [7.832, 5.338, 21.846], [7.12, 0.598, 16.068], [4.891, 1.815, 19.568], [7.834, 8.836, 21.848], [5.352, 3.588, 23.61], [4.055, 5.336, 23.236], [1.181, 7.074, 20.017], [1.185, 3.559, 19.954], [4.056, 1.835, 23.236], [7.635, 0.002, 18.041], [6.483, 7.066, 19.953], [0.057, 8.841, 21.647], [5.305, 5.341, 21.652], [0.048, 5.506, 15.111], [0.103, 3.588, 23.602], [2.911, 3.588, 23.658], [3.679, 8.653, 17.994], [3.925, 3.671, 19.74], [10.179, 1.815, 19.544], [9.13, 2.839, 15.869], [6.721, 0.086, 22.136], [6.44, 0.12, 19.809], [1.078, 2.659, 15.129], [9.102, 3.578, 19.876], [2.911, 0.086, 23.658], [2.485, 7.037, 18.455], [0.056, 1.842, 21.645], [2.585, 8.837, 21.843], [1.146, 0.132, 19.782], [9.308, 5.336, 23.232], [6.72, 3.587, 22.136], [5.305, 1.842, 21.652], [2.542, 3.705, 18.228], [6.402, 5.342, 17.942], [2.91, 7.086, 23.657], [10.251, 8.823, 19.444], [2.583, 5.337, 21.845], [6.962, 3.895, 15.25], [7.445, 1.951, 14.658], [5.548, 6.536, 13.73], [3.34, 7.651, 13.692], [5.992, 2.168, 17.937], [1.634, 0.292, 14.603], [8.152, 6.783, 16.07], [5.02, 5.408, 15.809], [0.562, 0.672, 13.017], [7.873, 5.532, 12.485], [8.756, 4.9, 15.706], [1.866, 4.541, 14.977], [3.277, 3.664, 16.234], [10.48, 0.467, 15.923], [4.42, 1.683, 16.012], [2.915, 6.207, 15.274], [8.926, 8.884, 17.741], [1.583, 8.826, 14.464], [0.654, 2.368, 17.728], [10.385, 8.159, 15.792]]}, "structure_after_r2SCAN": {"cell_angstrom": [10.5, 10.5, 29.0], "elements": "O O Si Si O O O O O Si O O O Si Si Si O O Si O Si O O Si O Si O Si O O O O O O O Si Si O Si O Si Si Si O O O Si Si O Si O O O O Si O O Si O O O O O O Si O O O O O Si O Hf O O O O Hf Hf Hf O O O O O Hf O Hf O Hf O O O O Hf Hf O O Hf O O O Hf Hf Hf O O O O Hf O O Hf O O Hf Hf O O O O O O O O Hf O Hf O O O O Hf O O O Hf Hf O Hf O O Hf O O Sn O Ca O Sn O Ca O O Sn Sn O O Ca O O O O Ca", "tags": "01011100010100111110101100111011011000000010000101000001101110110101001122121222111121212111222212121112122211222112112212211112111212212221121211111111111111111111", "positions_angstrom": [[4.548, 9.423, 6.381], [9.892, 3.594, 9.359], [1.286, 8.733, 8.99], [0.359, 2.39, 9.894], [2.988, 1.416, 13.641], [4.029, 10.305, 9.698], [8.358, 1.677, 8.551], [8.595, 7.397, 7.845], [8.01, 4.345, 7.657], [4.102, 6.292, 10.364], [7.079, 8.586, 5.892], [9.881, 1.351, 10.642], [4.397, 6.359, 8.768], [4.321, 5.8, 7.272], [3.318, 9.339, 10.78], [-0.036, 1.906, 15.76], [8.867, 8.665, 10.096], [9.481, 7.465, 12.362], [9.276, 5.939, 11.732], [0.946, 1.65, 8.533], [9.357, 7.352, 9.253], [2.76, 8.645, 8.303], [6.006, 1.417, 9.797], [4.143, 1.069, 12.596], [8.089, 6.135, 5.665], [7.242, 4.876, 6.312], [3.778, 9.963, 12.235], [4.38, 1.382, 9.724], [2.964, -0.36, 15.609], [6.336, 0.711, 5.409], [3.81, 7.81, 10.904], [2.752, 5.417, 10.628], [6.229, 2.314, 7.449], [6.968, 7.891, 11.91], [2.404, 4.565, 13.015], [0.662, 1.818, 6.923], [0.393, 9.435, 6.316], [3.767, 2.085, 8.383], [6.037, 2.273, 5.851], [2.039, 2.406, 6.347], [8.977, 3.139, 8.12], [6.831, 1.205, 8.449], [9.573, 0.848, 12.145], [0.237, 0.528, 6.017], [6.647, 10.227, 7.828], [4.456, 2.57, 5.71], [3.451, 2.866, 6.966], [8.439, 8.55, 11.664], [1.895, 8.942, 5.874], [1.705, 4.559, 11.574], [9.952, 2.892, 6.838], [6.951, 3.549, 5.34], [3.434, 4.455, 7.248], [9.718, 8.455, 5.722], [8.378, 7.651, 6.257], [3.991, 1.917, 11.208], [1.473, 3.117, 10.818], [3.227, 8.516, 6.729], [8.592, 10.019, 12.273], [0.167, 5.143, 11.784], [3.811, 4.936, 17.514], [3.613, 6.975, 6.401], [5.544, 1.25, 13.422], [5.463, 5.821, 11.13], [6.135, 9.835, 6.331], [8.872, 6.105, 10.161], [0.512, 7.299, 9.167], [8.688, 1.961, 12.932], [0.296, 9.447, 7.929], [5.799, 5.492, 6.706], [6.406, 6.392, 12.364], [1.706, 9.358, 10.433], [1.608, -0.365, 21.489], [5.443, 8.389, 21.01], [8.963, 4.73, 17.198], [0.239, -0.361, 22.962], [9.299, 6.583, 18.939], [9.445, 1.385, 22.59], [1.607, 6.635, 21.488], [9.445, 8.384, 22.592], [1.244, 4.841, 17.254], [3.378, 1.338, 17.594], [4.054, 10.012, 19.082], [6.526, 8.276, 17.354], [5.488, 6.638, 22.968], [7.797, 6.638, 17.519], [8.3, -0.365, 23.018], [5.191, 4.933, 18.975], [2.72, 1.385, 21.206], [10.424, 4.826, 18.849], [4.033, 6.666, 19.218], [6.568, 3.157, 19.407], [0.24, 6.638, 22.963], [8.299, 3.136, 23.017], [4.192, 8.384, 22.593], [6.856, 6.635, 21.494], [8.638, 1.305, 17.694], [0.192, 4.891, 21.005], [2.644, 9.864, 17.593], [7.968, 1.386, 21.206], [1.246, 8.268, 17.277], [9.266, 9.968, 19.079], [7.707, 3.096, 17.77], [1.607, 3.135, 21.489], [5.204, 8.32, 18.891], [8.299, 6.634, 23.019], [5.488, -0.363, 22.967], [7.968, 4.886, 21.205], [7.323, 0.091, 15.529], [5.056, 1.377, 18.919], [7.97, 8.385, 21.206], [5.488, 3.137, 22.968], [4.192, 4.885, 22.594], [1.321, 6.574, 19.296], [1.31, 3.181, 19.373], [4.193, 1.384, 22.595], [7.796, -0.535, 17.463], [6.601, 6.609, 19.337], [0.193, 8.39, 21.006], [5.442, 4.89, 21.011], [-0.095, 5.445, 14.618], [0.239, 3.137, 22.961], [3.047, 3.136, 23.017], [3.832, 8.224, 17.282], [4.05, 3.161, 19.221], [10.238, 1.33, 18.974], [8.952, 2.615, 15.658], [6.857, -0.366, 21.495], [6.563, -0.285, 19.172], [0.796, 2.774, 14.716], [9.244, 3.176, 19.192], [3.048, -0.365, 23.017], [2.61, 6.593, 17.624], [0.192, 1.39, 21.004], [2.721, 8.386, 21.202], [1.277, -0.29, 19.168], [9.444, 4.885, 22.591], [6.856, 3.136, 21.494], [5.441, 1.391, 21.01], [2.62, 3.227, 17.757], [6.451, 4.913, 17.341], [3.047, 6.635, 23.016], [10.414, 8.33, 18.822], [2.72, 4.886, 21.204], [6.888, 3.61, 14.699], [7.382, 1.65, 14.351], [5.48, 6.456, 13.667], [3.548, 7.869, 14.144], [6.033, 1.876, 17.221], [1.59, -0.003, 14.154], [7.963, 6.465, 15.461], [5.051, 4.968, 15.42], [0.541, 0.546, 12.633], [7.86, 5.468, 12.49], [8.643, 4.657, 15.072], [1.732, 4.535, 14.892], [3.234, 3.387, 15.701], [10.479, 0.331, 15.376], [4.352, 1.451, 15.53], [2.749, 6.23, 15.486], [9.071, 8.366, 17.114], [1.458, 8.563, 13.925], [0.7, 1.98, 17.231], [10.163, 7.774, 15.007]]}, "run_times": ["melt and quench of 2 cells with the learned potential PET-MAD, 64 runs (164 atoms): 2,916 to 5,098 s each on 4 vCPUs (AMD EPYC, Intel Xeon).", "r²SCAN relaxation, 128 runs (164 atoms): 119 to 1,020 s each on 16 vCPUs (AMD EPYC, Intel Xeon).", "HSE06 single point, 2 runs (164 atoms): 821 to 843 s each on 16 vCPUs (Intel Xeon)."]}